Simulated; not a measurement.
{"formula": "Mg6Ag5Zn", "space_group": "P2/m", "property": "optical response and colour of a metal", "method": {"name": "r²SCAN", "program": "dft", "known_error": "In our tests on 21 metals, its reflectance near 633 nm missed the measured one by 4 percentage points in the median, but by 19 to 28 in copper, TiN and AuAl₂, and in an earlier test by 38 in VN."}, "notes": ["The spectrum is that of independent particles, without local fields or spin–orbit coupling. The free electrons' damping isn't calculated, but taken as 0.1 eV. The transitions between bands are smeared by 0.1 eV, and their lifetimes, which would smooth peaks and dips, are left out.", "A reflectance is a flat surface's at normal incidence, and the colour is that of its mirror reflection in daylight. They and ε are means over polarisations. The film is free-standing and has that mean ε, and the sunlight is AM1.5G. The sphere is far smaller than the wavelength, and a value for a range is a mean over photon energy.", "r²SCAN puts the filled d bands of Ag too high, so any transitions from them begin too low, in a true metal by some tenths of an eV.", "The lowest plasmon is taken as the first energy at which ε₁ rises through zero with an ε₂ under 2, or under 5 if that zero is sharp. The strongest peak of energy loss can lie far higher. Over 8 eV ε₁ often grazes zero, so the plasmon can be many eV wide, and another zero could have counted. Its energy hasn't been tested against measurement."], "structure": {"cell": {"a": 4.665, "b": 6.584, "c": 7.368, "beta": 108.25}, "sites": [["Mg", "2i", 0, 0.2521, 0], ["Mg", "4o", 0.3336, 0.2508, 0.6672], ["Ag", "1d", 0.5, 0, 0], ["Ag", "2m", 0.1659, 0, 0.3321], ["Ag", "2n", 0.1671, 0.5, 0.3344], ["Zn", "1e", 0.5, 0.5, 0]], "relaxed_in": "r²SCAN", "starting_structure": "a calculated one from the Alexandria database"}, "values": {"unscreened_plasma_energy_of_free_electrons_eV": 7.68, "least_unscreened_plasma_energy_over_polarisations_eV": 7.49, "polarisation_of_plasmon_and_onset": "none, as they are those of the mean ε", "lowest_plasmon_eV": 8.67, "interband_onset_eV": null, "reflectance_percent": {"450 nm": 84, "550 nm": 83, "633 nm": 77, "650 nm": 76}, "permittivity_at_633_nm": {"ε1": -24, "ε2": 23}, "interband_ε2": {"0.5 eV": 47, "0.75 eV": 29, "1 eV": 16, "1.25 eV": 16, "1.5 eV": 21, "2 eV": 21, "3 eV": 3.5, "5 eV": 2.1}, "plasmonic_quality_−ε1/ε2_at_633_nm": 1.0, "colour_CIELAB": {"L*": 92, "a*": -2, "b*": -2, "C*": 3}, "sunlight_absorbed_by_an_opaque_piece_percent": 18, "daylight_through_a_10_nm_film_percent": 19, "width_of_hyperbolic_range_eV": 0.0, "absorption_of_a_small_sphere_in_water_um2_per_um3": {"400 to 700 nm": 8.8, "700 to 1350 nm": 3.2}, "mean_interband_ε2_from_800_to_2500_nm": 23}, "ground_state": {"method": "r²SCAN", "program": "dft", "energy_above_hull_meV_per_atom": 9, "magnetic_order": "none"}, "notes_on_the_results": {"notes": ["The free electrons' plasma energy is 7.68 eV (7.9 along a, 7.7 along b and 7.5 perpendicular to the ab plane). With the transitions between bands, the lowest plasmon lies at 8.67 eV, where the mean ε₁ rises through zero and ε₂, with the free electrons' part, is 1.1.", "Up to 8 eV, the mean ε₂ of the transitions between bands has local peaks of 27 at 1.8 eV and 3.7 at 4.0 eV. It is already over 1 at 0.3 eV, the lowest energy that is looked at, so no onset is given. A clear window, in which it stays under 1 just above the plasmon, is looked for only where the plasmon lies under 5 eV.", "At 633 nm, depending on the polarisation, the reflectance runs from 75 to 79%, a contrast of 4 points.", "Between 0.5 and 5 eV, a small sphere of it in water absorbs with its most prominent peak at 4.92 eV, where its cross-section for each volume is 233 μm² per μm³ and ε is −3.0 + 2.1i. The sphere's plasmon needs ε₁ near −3.5 and a small ε₂.", "The remaining notes are on the crystal's structure and ground state.", "The crystal's structure is within 0.1 Å of space group Cmmm."]}, "run_times": {"this_property": ["r²SCAN single point with independent-particle optics (12 atoms, 300 k-points, 75-point k-mesh for the optics, 150 bands, k·p interpolation between the k-points): 57 s on 16 vCPUs (AMD EPYC)."]}}